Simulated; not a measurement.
{"formula": "SrHfZrIr2", "space_group": "I-4m2", "property": "electric field gradients and quadrupole couplings", "method": {"name": "r²SCAN", "program": "dft", "known_error": "These runs use's own PAW data, which differ from the ground state's."}, "notes": ["The gradients are for atoms at rest. Vzz is the tensor's principal value of largest size. A coupling is the size of eQVzz/h, for the isotope's tabulated quadrupole moment Q (Stone, IAEA, INDC(NDS)-0833, 2021).", "Spin–orbit coupling is left out, which can move the gradients at and beside Hf and Ir. In our tests it moved some heavy elements' by next to nothing, and Bi's in Bi₂Se₃ by over half."], "caution": "Some of these results are doubtful; see the notes after them.", "structure": {"cell": {"a": 4.52, "c": 11.202}, "sites": [["Sr", "2a", 0, 0, 0], ["Hf", "2c", 0, 0.5, 0.25], ["Zr", "2d", 0, 0.5, 0.75], ["Ir", "4e", 0, 0, 0.3815]], "relaxed_in": "r²SCAN", "starting_structure": "a calculated one from the Alexandria database"}, "values": {"sites": {"Sr": {"Vzz_1e21_V_per_m2": 3.78, "asymmetry": 0.0, "isotope": "87Sr", "quadrupole_coupling_size_MHz": 27.9, "highest_NQR_line_MHz": 4.64}, "Hf": {"Vzz_1e21_V_per_m2": 20.6, "asymmetry": 0.0, "isotope": "177Hf", "quadrupole_coupling_size_MHz": 1681, "highest_NQR_line_MHz": 360}, "Zr": {"Vzz_1e21_V_per_m2": 8.98, "asymmetry": 0.0, "isotope": "91Zr", "quadrupole_coupling_size_MHz": 38.2, "highest_NQR_line_MHz": 11.5}, "Ir": {"Vzz_1e21_V_per_m2": -29.1, "asymmetry": 0.09, "Vzz_axis": "along c (towards a neighbouring Ir)", "isotope": "191Ir", "quadrupole_coupling_size_MHz": 574, "highest_NQR_line_MHz": 287}}}, "ground_state": {"method": "r²SCAN", "program": "dft", "energy_above_hull_meV_per_atom": null, "magnetic_order": "none"}, "notes_on_the_results": {"notes": ["By Löwdin's projections in the DFT code, Ir's d orbitals hold 8.03 electrons, and dxy + dx²−y² − (dxz + dyz)/2 − dz² is +0.05, with z along the axis of Vzz. These counts move charge from anions to cations, so they compare only between sites with like neighbours, and to about 0.03 electron. A positive imbalance makes Vzz more positive, but uneven p orbitals, which aren't counted, often outweigh it.", "The gradient at Ir is less sure than the known error says.", "At Sr, Hf and Zr, a coarser mesh of k-points may change the gradient by up to a quarter, or by 0.04 × 10²¹ V/m² where it is small.", "The remaining notes are on the crystal's structure and ground state.", "We don't give the energy above the hull, which is in doubt."]}, "run_times": {"this_property": ["r²SCAN single point with electric field gradients (5 atoms, 3,888 k-points): 67 s on 4 vCPUs (Intel Xeon).", "r²SCAN single point with electric field gradients on a coarser k-mesh as a check (5 atoms, 1,600 k-points): 39 s on 4 vCPUs (Intel Xeon).", "r²SCAN single point (5 atoms, 864 k-points): 21 s on 4 vCPUs (AMD EPYC).", "Together these used 8.5 vCPU-minutes."]}}